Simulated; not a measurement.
{"formula": "Cu2Ti3P6TeO24", "space_group": "R3", "property": "spin–orbit splittings at the band edges", "method": {"name": "r²SCAN with spin–orbit coupling", "program": "dft", "known_error": "In our tests on 11 semiconductors with no atom heavier than tellurium, r²SCAN's split-off energies were typically 5% under the measured ones (in Carrier and Wei, arXiv:cond-mat/0403409), while its gaps are usually too narrow, and its spin splittings have had only one test against measurement (Sakano et al., arXiv:1205.3005)."}, "notes": ["The bands, and so the gap, were made self-consistent with spin–orbit coupling, with no atom moved.", "Coordinates of k are in the reciprocal axes of the conventional cell.", "The remaining notes are on the crystal's structure and ground state.", "r²SCAN binds monovalent Cu in oxides too weakly against divalent Cu and the metal, by about 0.1 eV for each Cu atom in our test against measurement. So it makes Cu₂O unstable against CuO and Cu, though the real one is stable.", "r²SCAN puts Cu's and Ag's filled d levels too high, so such a compound's gap is typically 0.8 to 1.5 eV too narrow, and can close."], "caution": "Some of these results are doubtful; see the notes after them.", "values": {"r²SCAN_gap_without_the_coupling_eV": 0.68, "r²SCAN_gap_with_the_coupling_eV": 0.66, "valence_top_at": "near k = (0.03, 0, 0.11)", "conduction_bottom_at": "near k = (0.04, 0.1, 0.03)", "valence_spin_splitting_meV": 4, "valence_spin_splitting_coefficient_α_eV_Å": 0.06, "conduction_spin_splitting_meV": 5, "conduction_spin_splitting_coefficient_α_eV_Å": "under 0.05"}, "structure": {"cell": {"a": 8.662, "c": 21.148}, "sites": [["Cu", "3a", 0, 0, 0.0009], ["Cu", "3a", 0, 0, 0.4949], ["Ti", "3a", 0, 0, 0.1374], ["Ti", "3a", 0, 0, 0.3528], ["Ti", "3a", 0, 0, 0.6378], ["P", "9b", 0.0011, 0.2981, 0.7442], ["P", "9b", 0.0112, 0.72, 0.2465], ["Te", "3a", 0, 0, 0.8547], ["O", "9b", 0.0093, 0.816, 0.1858], ["O", "9b", 0.0032, 0.1871, 0.6882], ["O", "9b", 0.0287, 0.8332, 0.3038], ["O", "9b", -0.0029, 0.1765, 0.4097], ["O", "9b", 0.0363, 0.8297, 0.9221], ["O", "9b", 0.1331, 0.446, 0.4735], ["O", "9b", 0.1771, 0.4769, 0.7433], ["O", "9b", 0.1705, 0.6879, 0.2431]], "relaxed_in": "r²SCAN", "starting_structure": "a calculated one from the Materials Project"}, "ground_state": {"method": "r²SCAN", "program": "dft", "energy_above_hull_meV_per_atom": 62, "magnetic_order": "none"}, "notes_on_the_results": {"notes": ["r²SCAN's gap with the coupling, 0.66 eV, is well under HSE06's with spin–orbit coupling, 2.09, which can make the spin splittings many times too large.", "Without the coupling, neither edge is a threefold level that lies clear of the other bands, so no split-off energy is given.", "Spins at the valence edge: the band's two branches lie 4.0 meV apart. The edge lies 0.040 Å⁻¹ from Γ, where time reversal makes them meet, and 1.0 meV higher than the band there. Near Γ they part by 2αk, with a linear coefficient α of 0.06 eV Å along [0 0 1] and next to nothing across it. The spins keep mostly to one axis, along [0 0 1]. Their component along it makes up 100% of their squared length, with each direction of k weighted by its splitting squared. Rashba's pattern makes up 0% of the spins' squared length, with the same weights.", "Spins at the conduction edge: the band's two branches lie 4.7 meV apart. The edge lies 0.104 Å⁻¹ from Γ, where time reversal makes them meet, and 1.1 meV lower than the band there. Near Γ they have no splitting that is linear in k, or one with a coefficient under 0.05 eV Å. The fit gives about 0.023, which is too small to be resolved here."]}, "run_times": {"this_property": ["r²SCAN+SOC single point with band energies (36 atoms, 50 k-points, with a search for the band edges over many further k-points): 2.4 min on 16 vCPUs (AMD EPYC)."]}}